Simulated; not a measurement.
{"material": "amorphous Al₀.₈Sc₀.₂O₁.₀₉N₀.₂₇ on GaN", "family": "amorphous insulators on GaN and silicon carbide", "design": {"channel": "GaN", "host": "Al", "guest": "Sc", "share": 0.2, "nitrogen": 0.2}, "what": "one cell of amorphous Al₀.₈Sc₀.₂O₁.₀₉N₀.₂₇", "formula": "Al44Sc11N15O60", "method": "Quenched from the melt with the learned potential PET-MAD, which also gave the vibrations, and relaxed with its cell in r²SCAN (our DFT code). The gap with vibrations is from one snapshot, so its difference from the gap at rest is noisy. A gap is at Γ. It passes over one filled level for every 20 anions, and up to as many empty ones that are spread over fewer than ten atoms. The optical permittivity is from r²SCAN in VASP.", "check_against_measurements": {"summary": "Barriers for holes were compared with 18 photoemission values from three groups, mostly of simple oxides on GaN. A change of insulator within one group's values was 0.63 eV off, against 1.03 eV for predicting no change, but among the metal oxides alone it was hardly better than predicting no change. Barriers for electrons failed the same check (1.6 eV off, no better than no change), and oxynitrides, the interface's own dipole and the other properties are unchecked.", "properties": {"barrier for holes": {"bar": "missed, with an error in a change of 0.63 eV, where 0.5 was allowed and predicting no change gives 1.03", "least_change_taken_as_resolved": "0.65 eV"}}, "failed": {"barrier for electrons": "an error in a change of 1.63 eV, against a bar of 0.50 and 1.60 for predicting no change"}}, "known_limit": "Against 12 measured cases on GaN and SiC, ten of this method's conduction edges were within about 0.8 eV, as often high as low. MgO's was about 3 eV too low, and that of an oxide of Al and Ti 1.5 eV too high. So a change in the barrier for electrons between insulators was no better than predicting none.", "caveats": ["By our own rule, a cell is partly crystallised if its cations' strongest Bragg peak is over half a perfect crystal's. Glassy ones have 0.15 to 0.4 of it, and some lie between.", "The hybrid's gaps of these glasses can miss those of real films by about 2 eV either way. Silica's is 9.9 eV against a measured 8.9 (Afanas'ev and Stesmans, 2000), and MgO's barriers on GaN are 2.3 eV for holes and 0.1 for electrons, against a measured 1.2 and 2.8 (Supardan and colleagues, 2019)."], "quench_ps": 13.8, "partly_crystallised": false, "gap_ev": {"r2scan": 3.747, "hse06": 4.67, "dielectric_dependent_pbe0": 5.902, "dielectric_dependent_pbe0_with_vibrations": 5.783}, "cations": {"Al": {"anions_around": 4.295, "median_bond_angstrom": 1.821}, "Sc": {"anions_around": 5.727, "median_bond_angstrom": 2.147}}, "largest_force_left_ev_angstrom": 0.036, "structure_from_learned_potential": {"lattice_angstrom": [[11.619, 0.0, 0.0], [0.0, 11.619, 0.0], [0.0, 0.0, 11.619]], "sites_fractional": [["O", 0.2815, 0.2846, 0.537], ["Al", 0.0286, 0.0807, 0.1185], ["Al", 0.0721, 0.9252, 0.4554], ["Sc", 0.276, 0.809, 0.3665], ["N", 0.6635, 0.2893, 0.3645], ["O", 0.4054, 0.2555, 0.738], ["O", 0.1553, 0.0169, 0.0497], ["O", 0.0617, 0.95, 0.6076], ["Al", 0.1474, 0.3092, 0.8374], ["O", 0.0268, 0.3526, 0.9147], ["Al", 0.8726, 0.6848, 0.1052], ["O", 0.7379, 0.6477, 0.7019], ["O", 0.4886, 0.3646, 0.5318], ["Sc", 0.507, 0.1765, 0.6083], ["N", 0.3735, 0.3872, 0.2944], ["N", 0.9107, 0.9277, 0.4349], ["O", 0.9069, 0.2663, 0.6589], ["Sc", 0.5509, 0.3855, 0.2397], ["Al", 0.8817, 0.3471, 0.8681], ["O", 0.1789, 0.4263, 0.7454], ["O", 0.135, 0.1869, 0.7429], ["O", 0.2754, 0.1866, 0.3509], ["Sc", 0.2924, 0.5458, 0.2742], ["O", 0.5447, 0.837, 0.1097], ["O", 0.8587, 0.0479, 0.6628], ["Al", 0.0542, 0.6158, 0.9686], ["N", 0.2697, 0.2437, 0.9119], ["O", 0.5539, 0.2274, 0.1856], ["Al", 0.4133, 0.9057, 0.0955], ["Al", 0.811, 0.0211, 0.3495], ["Al", 0.8746, 0.9138, 0.5966], ["Al", 0.2441, 0.71, 0.0669], ["O", 0.5307, 0.6575, 0.9264], ["O", 0.7192, 0.069, 0.0461], ["Al", 0.4969, 0.7295, 0.4222], ["O", 0.0805, 0.1463, 0.4826], ["Al", 0.7959, 0.471, 0.1073], ["Al", 0.3049, 0.4928, 0.0199], ["N", 0.1724, 0.6528, 0.6308], ["Al", 0.6305, 0.3795, 0.9615], ["O", 0.0188, 0.633, 0.8214], ["O", 0.9491, 0.1976, 0.0732], ["Al", 0.0765, 0.6867, 0.2888], ["Al", 0.3855, 0.292, 0.4217], ["Al", 0.2839, 0.1129, 0.0013], ["O", 0.5128, 0.9915, 0.613], ["O", 0.3343, 0.9043, 0.2258], ["Sc", 0.0181, 0.3665, 0.0998], ["O", 0.5477, 0.8757, 0.4006], ["Al", 0.8624, 0.8088, 0.3386], ["O", 0.8359, 0.1943, 0.8542], ["O", 0.7558, 0.6101, 0.178], ["O", 0.1177, 0.8876, 0.8574], ["Al", 0.7921, 0.1742, 0.7094], ["O", 0.2692, 0.1793, 0.138], ["Al", 0.0239, 0.4188, 0.3462], ["Sc", 0.3467, 0.4097, 0.6482], ["Al", 0.4152, 0.2942, 0.8899], ["Al", 0.797, 0.921, 0.0779], ["Al", 0.4857, 0.5553, 0.829], ["O", 0.8519, 0.4533, 0.7687], ["Al", 0.7147, 0.7105, 0.5631], ["O", 0.5822, 0.7138, 0.2792], ["O", 0.0882, 0.754, 0.0367], ["O", 0.7259, 0.8627, 0.577], ["O", 0.2055, 0.5933, 0.9664], ["O", 0.9952, 0.5217, 0.5906], ["O", 0.3761, 0.7991, 0.5237], ["O", 0.2169, 0.419, 0.1171], ["Al", 0.8146, 0.2999, 0.3336], ["Al", 0.0904, 0.5454, 0.7124], ["O", 0.3169, 0.8289, 0.9994], ["N", 0.9234, 0.3471, 0.4365], ["O", 0.6853, 0.0562, 0.428], ["O", 0.4744, 0.1632, 0.4347], ["Al", 0.6948, 0.6241, 0.3211], ["O", 0.9186, 0.8061, 0.6977], ["O", 0.3079, 0.0342, 0.8619], ["O", 0.5703, 0.028, 0.2291], ["O", 0.613, 0.4584, 0.8237], ["N", 0.1015, 0.7707, 0.422], ["N", 0.8212, 0.7833, 0.9905], ["N", 0.7823, 0.3502, 0.9965], ["O", 0.7926, 0.6944, 0.4195], ["O", 0.9457, 0.7347, 0.2335], ["Al", 0.2476, 0.3017, 0.2251], ["O", 0.9445, 0.9681, 0.0596], ["Al", 0.8928, 0.3996, 0.5808], ["N", 0.4055, 0.5676, 0.6974], ["Al", 0.0639, 0.8966, 0.996], ["Al", 0.2741, 0.8891, 0.8627], ["O", 0.6138, 0.4688, 0.0894], ["O", 0.7346, 0.4403, 0.5785], ["Al", 0.2826, 0.1458, 0.7616], ["O", 0.3718, 0.6033, 0.1093], ["O", 0.2062, 0.7068, 0.2152], ["O", 0.3047, 0.0716, 0.6207], ["O", 0.5845, 0.663, 0.5192], ["O", 0.218, 0.9782, 0.4226], ["Sc", 0.8519, 0.7133, 0.8229], ["Al", 0.2358, 0.1361, 0.492], ["Al", 0.7182, 0.4974, 0.7195], ["O", 0.4292, 0.0477, 0.044], ["Al", 0.0207, 0.1902, 0.3474], ["O", 0.4074, 0.4457, 0.9182], ["Al", 0.8104, 0.1882, 0.0055], ["Al", 0.0915, 0.623, 0.5], ["Al", 0.6283, 0.3993, 0.4743], ["N", 0.1073, 0.5472, 0.359], ["N", 0.9429, 0.5471, 0.0561], ["N", 0.7691, 0.9002, 0.2405], ["Al", 0.3271, 0.6949, 0.6495], ["Al", 0.3733, 0.9268, 0.6191], ["O", 0.6249, 0.5001, 0.3578], ["N", 0.3022, 0.8332, 0.7248], ["Al", 0.5645, 0.1102, 0.0931], ["N", 0.0874, 0.3059, 0.2589], ["Sc", 0.552, 0.6582, 0.086], ["Sc", 0.1025, 0.8098, 0.7036], ["Sc", 0.2446, 0.05, 0.2514], ["O", 0.8712, 0.1555, 0.3112], ["Al", 0.6054, 0.8773, 0.2526], ["Al", 0.5883, 0.1489, 0.332], ["O", 0.3729, 0.6609, 0.3647], ["O", 0.6551, 0.2021, 0.6683], ["Sc", 0.0159, 0.1267, 0.639], ["Al", 0.6169, 0.9494, 0.5124], ["O", 0.5446, 0.2526, 0.9559], ["O", 0.8677, 0.3925, 0.2179], ["O", 0.0687, 0.0639, 0.2621]]}, "structure_after_r2scan": {"lattice_angstrom": [[11.437, -0.079, 0.005], [-0.079, 11.625, 0.058], [0.005, 0.058, 11.692]], "sites_fractional": [["O", 0.2814, 0.283, 0.538], ["Al", 0.0303, 0.079, 0.1216], ["Al", 0.0722, 0.9276, 0.4558], ["Sc", 0.2767, 0.8095, 0.3684], ["N", 0.661, 0.2884, 0.367], ["O", 0.406, 0.2579, 0.7386], ["O", 0.1557, 0.016, 0.0497], ["O", 0.0573, 0.9465, 0.6078], ["Al", 0.1475, 0.309, 0.8363], ["O", 0.0293, 0.3555, 0.9154], ["Al", 0.8747, 0.6881, 0.1031], ["O", 0.7346, 0.6454, 0.6996], ["O", 0.4891, 0.3663, 0.5308], ["Sc", 0.5039, 0.1756, 0.6085], ["N", 0.3743, 0.3891, 0.2943], ["N", 0.9094, 0.9304, 0.4352], ["O", 0.9083, 0.2692, 0.6622], ["Sc", 0.5531, 0.386, 0.2401], ["Al", 0.8817, 0.3501, 0.8721], ["O", 0.1781, 0.4255, 0.742], ["O", 0.1332, 0.1869, 0.7442], ["O", 0.2726, 0.1903, 0.3507], ["Sc", 0.2889, 0.5456, 0.2727], ["O", 0.5477, 0.8386, 0.109], ["O", 0.8561, 0.0485, 0.6647], ["Al", 0.0548, 0.6171, 0.9645], ["N", 0.2693, 0.2426, 0.9113], ["O", 0.5554, 0.228, 0.187], ["Al", 0.4138, 0.9057, 0.0956], ["Al", 0.809, 0.0203, 0.3471], ["Al", 0.8749, 0.9148, 0.5977], ["Al", 0.244, 0.711, 0.0664], ["O", 0.5375, 0.6566, 0.9256], ["O", 0.7171, 0.0687, 0.0475], ["Al", 0.4952, 0.7261, 0.4235], ["O", 0.0805, 0.1401, 0.4822], ["Al", 0.7979, 0.4738, 0.1091], ["Al", 0.3083, 0.4958, 0.0203], ["N", 0.1713, 0.6515, 0.6258], ["Al", 0.6333, 0.3795, 0.9639], ["O", 0.0227, 0.6374, 0.8175], ["O", 0.9536, 0.1962, 0.0719], ["Al", 0.0757, 0.6884, 0.2872], ["Al", 0.3849, 0.2943, 0.4223], ["Al", 0.284, 0.1124, 0.0016], ["O", 0.5119, 0.991, 0.6116], ["O", 0.3353, 0.9032, 0.2262], ["Sc", 0.0211, 0.3648, 0.0972], ["O", 0.5447, 0.8732, 0.4008], ["Al", 0.8655, 0.8112, 0.3383], ["O", 0.8335, 0.1977, 0.8563], ["O", 0.7561, 0.6133, 0.178], ["O", 0.1146, 0.889, 0.8571], ["Al", 0.7915, 0.1749, 0.7124], ["O", 0.2712, 0.1802, 0.1378], ["Al", 0.0128, 0.4197, 0.3334], ["Sc", 0.3475, 0.4114, 0.6476], ["Al", 0.4166, 0.2953, 0.8893], ["Al", 0.7928, 0.9202, 0.0785], ["Al", 0.4894, 0.5553, 0.8292], ["O", 0.8526, 0.4635, 0.7825], ["Al", 0.7157, 0.7097, 0.562], ["O", 0.5789, 0.7132, 0.2796], ["O", 0.0868, 0.7538, 0.0349], ["O", 0.7238, 0.8614, 0.5761], ["O", 0.2075, 0.5948, 0.9665], ["O", 0.9919, 0.5183, 0.5874], ["O", 0.3756, 0.7975, 0.5264], ["O", 0.2189, 0.4194, 0.1156], ["Al", 0.8129, 0.2955, 0.333], ["Al", 0.0876, 0.5436, 0.709], ["O", 0.3183, 0.8295, 0.9988], ["N", 0.9297, 0.333, 0.4331], ["O", 0.6837, 0.0559, 0.4273], ["O", 0.4696, 0.1623, 0.4357], ["Al", 0.6952, 0.627, 0.3207], ["O", 0.9132, 0.8044, 0.6991], ["O", 0.3091, 0.0345, 0.8625], ["O", 0.566, 0.0278, 0.2312], ["O", 0.6148, 0.4556, 0.8244], ["N", 0.0997, 0.7721, 0.4193], ["N", 0.8187, 0.7847, 0.9896], ["N", 0.7865, 0.3488, 0.0041], ["O", 0.7955, 0.6953, 0.4192], ["O", 0.9464, 0.7397, 0.2305], ["Al", 0.2481, 0.3016, 0.2241], ["O", 0.943, 0.9677, 0.0626], ["Al", 0.8969, 0.3924, 0.5711], ["N", 0.4075, 0.5682, 0.6985], ["Al", 0.0606, 0.8968, 0.9951], ["Al", 0.2734, 0.8899, 0.8627], ["O", 0.6179, 0.4697, 0.0893], ["O", 0.7402, 0.4364, 0.5787], ["Al", 0.2822, 0.1462, 0.7637], ["O", 0.3754, 0.6051, 0.1097], ["O", 0.207, 0.706, 0.2132], ["O", 0.3034, 0.0718, 0.6239], ["O", 0.5863, 0.6568, 0.515], ["O", 0.2238, 0.9784, 0.4261], ["Sc", 0.8476, 0.7088, 0.8242], ["Al", 0.2386, 0.1347, 0.4921], ["Al", 0.7212, 0.4949, 0.7182], ["O", 0.4288, 0.048, 0.045], ["Al", 0.0203, 0.1928, 0.3497], ["O", 0.409, 0.4463, 0.9195], ["Al", 0.8118, 0.1874, 0.0072], ["Al", 0.0884, 0.6217, 0.4964], ["Al", 0.6306, 0.4002, 0.4739], ["N", 0.1001, 0.5476, 0.3554], ["N", 0.9415, 0.55, 0.0533], ["N", 0.768, 0.9, 0.2412], ["Al", 0.3269, 0.6945, 0.6501], ["Al", 0.3703, 0.9259, 0.6199], ["O", 0.6308, 0.4988, 0.3563], ["N", 0.3007, 0.8307, 0.7269], ["Al", 0.5638, 0.1119, 0.095], ["N", 0.087, 0.3066, 0.2547], ["Sc", 0.5583, 0.6602, 0.0846], ["Sc", 0.0991, 0.805, 0.7061], ["Sc", 0.2502, 0.0518, 0.2533], ["O", 0.8691, 0.154, 0.3039], ["Al", 0.6026, 0.8771, 0.2538], ["Al", 0.585, 0.1479, 0.333], ["O", 0.3674, 0.6576, 0.3698], ["O", 0.6538, 0.2038, 0.669], ["Sc", 0.016, 0.1259, 0.6387], ["Al", 0.6148, 0.9479, 0.5113], ["O", 0.5451, 0.2529, 0.9587], ["O", 0.872, 0.4005, 0.2252], ["O", 0.0718, 0.0646, 0.2644]]}, "run_times": ["r²SCAN and HSE06 on the channel's crystal in our DFT code (4 atoms): 11 s on 16 vCPUs (Intel Xeon).", "melt, quench and vibrations of the glass with PET-MAD, 6 runs (130 atoms): 1,307 to 3,997 s each on 4 vCPUs (AMD EPYC, Intel Xeon).", "r²SCAN relaxation of the glass in our DFT code, 6 runs (130 atoms): 165 to 505 s each on 16 vCPUs (Intel Xeon).", "levels of the glass in our DFT code, once with HSE06 and twice with dielectric-dependent PBE0, 6 runs (130 atoms): 205 to 364 s each on 16 vCPUs (AMD EPYC, Intel Xeon).", "melt and quench of the insulator on the channel with PET-MAD, 10 runs (306 atoms): 1,041 to 4,025 s each on 16 vCPUs (AMD EPYC, Intel Xeon).", "r²SCAN relaxation of the stack in our DFT code, 10 runs (396 atoms): 287 to 646 s each on 16 vCPUs (AMD EPYC, Intel Xeon)."]}